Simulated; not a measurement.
{"formula": "Hf4GaP", "space_group": "I422", "property": "relaxed structure and formation energy", "method": {"name": "r²SCAN", "program": "dft", "known_error": "On alloys and other crystals with few anions or none in our tests, it missed measured formation enthalpies by 0.05 eV per atom and volumes by 1.5% on average. Its competing phases and elements may have used any of our builds. Put on one zero, their energies agreed within 0.13 meV per atom in nine of ten, but about one magnetic run in fifty ended in another state."}, "notes": ["A learned potential took the relaxation's first steps, and DFT finished it. No distortion of lower symmetry was looked for, except any that an order of spins or orbitals brings, so the crystal may be unstable against one.", "The values with spin–orbit coupling rest on a further run, with no atom moved. All the others leave it out.", "The hull is built from a list of measured and predicted phases of these elements, in the same method. Most of those were relaxed by a learned potential and then loosely by DFT, which in a few left the potential's cell as it was.", "In our tests the cohesive energies of 22 transition metals missed by 0.4 eV per atom on average, and a compound carries its elements' errors in proportion.", "The states at the Fermi level are averaged over about 0.1 eV."], "structure": {"cell": {"a": 6.531, "c": 5.216}, "sites": [["Hf", "8j", 0.1562, 0.6562, 0.25], ["Ga", "2a", 0, 0, 0], ["P", "2b", 0, 0, 0.5]], "relaxed_in": "r²SCAN", "before_relaxation": {"source": "a guess, made by putting other elements into another crystal's structure, and relaxing or resizing it with learned potentials", "space_group": "I422", "cell": {"a": 6.497, "c": 5.268}, "sites": [["Hf", "8j", 0.1564, 0.6564, 0.25], ["Ga", "2a", 0, 0, 0], ["P", "2b", 0, 0, 0.5]]}}, "values": {"formation_energy_eV_per_atom": -0.821, "energy_above_hull_meV_per_atom": 0, "cohesive_energy_eV_per_atom": 6.1, "band_gap_eV": 0.0, "states_at_fermi_level_per_eV_per_atom": 0.39, "unenhanced_sommerfeld_coefficient_mJ_per_K2_per_mol_of_atoms": 0.92, "density_g_per_cm3": 12.16, "volume_Å3_per_atom": 18.54, "magnetic_order": "none", "formation_energy_with_spin_orbit_eV_per_atom": -0.821, "band_gap_with_spin_orbit_eV": 0.0, "states_at_fermi_level_with_spin_orbit_per_eV_per_atom": 0.39, "dimensions_of_bonding": 3, "is_polar": false, "nearest_neighbours_Å": {"Ga–P": 2.61, "Hf–Ga": 2.79}, "neighbours": {"Hf": "2 Ga at 2.79 Å, 2 P at 2.79 Å and 11 Hf at 2.88 to 3.49 Å", "Ga": "2 P at 2.61 Å and 8 Hf at 2.79 Å", "P": "2 Ga at 2.61 Å and 8 Hf at 2.79 Å"}, "lowest_mixture_of_other_formulas": [{"formula": "Hf5Ga3", "space_group": "P6_3/mcm", "share_of_atoms": 0.444, "formation_energy_eV_per_atom": -0.513, "structure_is_from": "the Materials Project"}, {"formula": "Hf2P", "space_group": "Pnnm", "share_of_atoms": 0.333, "formation_energy_eV_per_atom": -1.096, "structure_is_from": "the Materials Project"}, {"formula": "Hf3P", "space_group": "P4_2/n", "share_of_atoms": 0.222, "formation_energy_eV_per_atom": -0.86, "structure_is_from": "the Materials Project"}], "energy_above_that_mixture_meV_per_atom": -37}, "notes_on_the_results": {"notes": ["The formation energy is relative to hcp Hf, α-Ga and black P (measured enthalpies usually start from red P or else from white P, which lies higher).", "Learned potentials relaxed some other structures of this formula and put them higher, and DFT didn't calculate them, so one may still be lower. The nearest is in space group P4/mcc, and is estimated to lie about 50 meV per atom higher.", "The relaxed crystal is itself among the listed phases, one built by analogy with a form of Hf₄GaGe.", "No lower state came from starting with parallel spins."]}, "run_times": {"relaxation_and_ground_state": ["The learned potential PET-MAD, first guess at the structure, which DFT may not use (6 atoms): 12 s on 4 vCPUs (AMD EPYC).", "r²SCAN single point, 5 runs (6 atoms): from 5 s (7×7×7 k-mesh, light settings) to 21 s (768 k-points) on 4 vCPUs (AMD EPYC), summing to 61 s.", "r²SCAN relaxation (6 atoms, 7×7×7 k-mesh, 5 steps): 17 s on 4 vCPUs (AMD EPYC).", "r²SCAN relaxation (6 atoms, 768 k-points, 3 steps): 10 s on 16 vCPUs (AMD EPYC).", "r²SCAN single point with band energies (6 atoms, 360 k-points, bands at 216 k-points): 33 s on 4 vCPUs (AMD EPYC).", "r²SCAN single point with density of states (6 atoms, 6×6×6 k-mesh, 12×12×12 k-mesh for the density of states): 22 s on 4 vCPUs (AMD EPYC).", "r²SCAN+SOC single point with density of states (6 atoms, 6×6×6 k-mesh, 12×12×12 k-mesh for the density of states): 23 s on 16 vCPUs (AMD EPYC).", "Together these used 18 vCPU-minutes."]}}